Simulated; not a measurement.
{"formula": "Tl2SmP2S7", "space_group": "C2/c", "property": "band gap", "method": {"name": "HSE06, without phonons or spin–orbit coupling, but for the values that name the coupling", "program": "our DFT code", "known_error": "In our tests on six semiconductors with 4f electrons in the core, HSE06's gap was narrower than the measured one, mostly an edge of absorption, by 0.35 eV on average and by up to 0.6."}, "notes": ["HSE06's band edges were sought on its k-mesh, at points where the ground state's bands lie at or near their edges, and where its own levels pointed to a narrower gap. So a place that symmetry doesn't fix is usually taken from those bands, and is only rough.", "Real 4f levels can lie within the gap, and absorb light below it.", "Coordinates of k are in the reciprocal axes of the conventional cell.", "The remaining notes are on the crystal's structure and ground state.", "Sm is calculated as trivalent, with its 4f electrons held in the core, so their moment and levels are left out. Its PAW file is pslibrary's, regenerated with an added f projector that was set by agreement with VASP.", "Sm's empty 4f level may really lie below the conduction band, and narrow the gap.", "The ground state's values with spin–orbit coupling are our DFT code's without it, plus the changes that VASP finds in r²SCAN, since our DFT code can't add it with our PAW files that hold 4f electrons in the core."], "caution": "The crystal's structure or ground state is in some doubt; see the notes after the results.", "structure": {"cell": {"a": 22.759, "b": 6.687, "c": 18.501, "beta": 122}, "sites": [["Tl", "8f", 0.0105, 0.0292, 0.38], ["Tl", "8f", 0.1828, 0.499, 0.5256], ["Sm", "8f", 0.154, 0.4581, 0.735], ["P", "8f", 0.0487, 0.4741, 0.8126], ["P", "8f", 0.1655, -0.0023, 0.6349], ["S", "8f", 0.0171, 0.477, 0.895], ["S", "8f", 0.1005, 0.2238, 0.8158], ["S", "8f", 0.1017, 0.281, 0.3131], ["S", "8f", 0.099, 0.2326, 0.5806], ["S", "8f", 0.1056, 0.2527, 0.1009], ["S", "8f", 0.2207, 0.0501, 0.7644], ["S", "8f", 0.2323, 0.0151, 0.0937]], "relaxed_in": "r²SCAN+rVV10", "starting_structure": "a calculated one from the Materials Project"}, "values": {"band_gap_eV": 3.09, "gap_type": "indirect, but nearly direct", "valence_top_at": "near k = (0.58, 0, 0.13)", "conduction_bottom_at": "near k = (0.25, 0, 0.2)", "least_direct_gap_eV": 3.11, "least_direct_gap_at": "near k = (0.42, 0, 0.2)", "band_gap_with_spin_orbit_eV": 3.04, "least_direct_gap_with_spin_orbit_eV": 3.06}, "ground_state": {"method": "r²SCAN+rVV10", "program": "our DFT code", "energy_above_hull_meV_per_atom": 0, "band_gap_eV": 2.45, "band_gap_with_spin_orbit_eV": 2.4, "magnetic_order_without_4f_moments": "none"}, "notes_on_the_results": {"notes": ["At their nearest, the two edges' k-points lie 0.09 Å⁻¹ apart.", "The gap with spin–orbit coupling is HSE06's, less the 0.05 eV that the coupling takes from the gap in VASP's r²SCAN on this structure. That is only an estimate. The least direct gap with it is estimated in the same way. The coupling can't be added in our DFT code, since our PAW files with 4f electrons in the core are only scalar-relativistic.", "The remaining notes are on the crystal's structure and ground state.", "Learned potentials relaxed some other structures of this formula and put them higher, and DFT didn't calculate them, so one may still be lower."]}, "run_times": {"this_property": ["Our DFT code, HSE06 single point with band energies (48 atoms, 5 k-points, bands at 8 k-points): 11 min on 32 vCPUs (AMD EPYC)."]}}